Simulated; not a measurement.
{"formula": "RbLiCeCl6", "space_group": "P-31c", "property": "Bader charges", "method": {"name": "r²SCAN+rVV10, with Bader's analysis of the density", "program": "our DFT code", "known_error": "In our tests on over 100 crystals, our DFT code's and VASP's mean charges of an element differed by 0.01 e in the median, and by about 0.3 e at most, in perchlorates, where our DFT code's match a calculation with all the electrons."}, "notes": ["A Bader charge is not an oxidation state: in a salt it's usually smaller, and in an alloy it also counts how the atoms share the space.", "Our own script averages the atoms' charges, and gives any maximum of the density on a bond between two like atoms of a non-metal or metalloid to those atoms.", "The remaining notes are on the crystal's structure and ground state.", "The gap of a halide in r²SCAN+rVV10 is typically 25 to 35% too narrow, by our tests."], "structure": {"cell": {"a": 6.712, "c": 14.269}, "sites": [["Rb", "2b", 0, 0, 0], ["Li", "2c", "1/3", "2/3", 0.25], ["Ce", "2d", "2/3", "1/3", 0.25], ["Cl", "12i", 0.0066, 0.3734, 0.1451]], "relaxed_in": "r²SCAN+rVV10", "starting_structure": "a calculated one from the Alexandria database"}, "values": {"mean_charges_e": {"Rb": 0.89, "Li": 0.92, "Ce": 2.22, "Cl": -0.67}, "mean_basin_volumes_Å3": {"Rb": 28.8, "Li": 3.7, "Ce": 17.6, "Cl": 35.0}}, "ground_state": {"method": "r²SCAN+rVV10", "program": "our DFT code", "energy_above_hull_meV_per_atom": 29, "magnetic_order": "none"}, "notes_on_the_results": {"notes": ["The basins leave out 7% of the cell, where the density is under 0.001 electrons per bohr³."]}, "run_times": {"this_property": ["Our DFT code, r²SCAN+rVV10 single point with Bader charges (18 atoms, 75 k-points): 42 s on 4 vCPUs (AMD EPYC)."]}}